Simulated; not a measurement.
{"series": "Ti(N(CH3)2)4*, on the clean faces of conductors", "what_changes": "the face", "about": "These values are gathered from the members' own records, and the series may have further members that aren't given here. A pair of members is compared in the methods that have both. The methods disagree on it if two put it in opposite orders, each by more than any stated margin, and it's otherwise too close to tell if one is within that margin. Signs are counted likewise. A percentage is null where the mean size is within the margin. Agreement between methods doesn't show that they're right.", "quantities": [{"quantity": "the energy of Ti(N(CH3)2)4(g) → Ti(N(CH3)2)4*, in eV", "methods_and_checks": ["Plane-wave PAW DFT. rev-vdW-DF2 made the structures and vibrations, from starts that learned potentials proposed, and r²SCAN+rVV10, optB88-vdW and RPBE are single points on those structures. optB88-vdW is close kin to rev-vdW-DF2, so their agreement shows little, and RPBE has no dispersion, so it binds large fragments too weakly. A star marks what is adsorbed. Each fragment is alone in its cell on a clean face, where a film that grows is crowded and rough. Energies are electronic, with no zero-point energy unless they say so. Against 9 binding energies of H, O and small molecules on Ru, Rh and Ir, derived from measurements, the mean absolute error was 0.33 eV (29% of the mean size) in rev-vdW-DF2, 0.49 (43%) in r²SCAN+rVV10, 0.33 (29%) in optB88-vdW and 0.29 (25%) in RPBE. In rev-vdW-DF2, all of them were too strong. RPBE's error is mostly that of NH₃ and two alkanes, which it binds too weakly or not at all. In rev-vdW-DF2, 7 differences between them of over 0.2 eV (0.61 on average) were 25% off, and 100% had the right sign. So rev-vdW-DF2 missed our pass mark (0.2 eV and 25%, with differences under 50% off and 85% right in sign). Trends between faces are barely tested. No measured case had a halogen, a precursor or a large ligand, or was on Mo or a compound. In all 26 whole reactions that were checked against tabulated enthalpies (of metal halides, carbonyls and RuO₄), all four methods put the way from the gaseous precursor to the film too far uphill, by a mean 1.6 to 1.9 eV a molecule (47% to 57% of the mean size). Their spread doesn't show this error, and how it's shared among the steps is unknown."], "members": [{"member": "Al₃Ti(110)", "rev-vdW-DF2": -1.54, "r²SCAN+rVV10": -1.7, "optB88-vdW": -1.66, "RPBE": 0.79}, {"member": "C49-TiSi₂(021)", "rev-vdW-DF2": -1.76, "r²SCAN+rVV10": -2.06, "optB88-vdW": -1.8, "RPBE": 0.77}, {"member": "C54-TiSi₂(111)", "rev-vdW-DF2": -1.86, "r²SCAN+rVV10": -2.03, "optB88-vdW": -1.98, "RPBE": 0.38}, {"member": "C54-TiSi₂(131)", "note": "In DFT 1 of its 4 starts didn't stay whole, and the lowest of those became Ti(N(CH3)2)3* + N(CH3)2*, so this minimum may be a high and short-lived one, whose energy is no guide to how strongly the face binds it.", "rev-vdW-DF2": -2.84, "r²SCAN+rVV10": -3.1, "optB88-vdW": -2.9, "RPBE": 0.13}, {"member": "TiSi(210)", "note": "In DFT 1 of its 4 starts didn't stay whole, and the lowest of those became Ti(N(CH3)2)3* + N(CH3)2*, so this minimum may be a high and short-lived one, whose energy is no guide to how strongly the face binds it.", "rev-vdW-DF2": -1.87, "r²SCAN+rVV10": -2.05, "optB88-vdW": -2.05, "RPBE": 0.63}, {"member": "Ti₅Si₃(0001)", "note": "It has no spin in r²SCAN+rVV10, which would make the slab a stronger magnet. Its energy includes rev-vdW-DF2's change with spin less the clean slab's, of 0.00 eV.", "rev-vdW-DF2": -3.28, "r²SCAN+rVV10": -3.59, "optB88-vdW": -3.38, "RPBE": -0.52}, {"member": "γ-TiAl(110)", "rev-vdW-DF2": -1.58, "r²SCAN+rVV10": -1.76, "optB88-vdW": -1.74, "RPBE": 0.43}], "agreement": {"margin": 0.05, "all methods but RPBE": {"on_each_member's_sign": {"agree": 7, "disagree": 0}, "on_each_pair's_order": {"agree": 17, "disagree": 0, "too_close_to_tell": 4}}, "all methods": {"on_each_member's_sign": {"agree": 1, "disagree": 6}, "on_each_pair's_order": {"agree": 13, "disagree": 3, "too_close_to_tell": 5}}, "r²SCAN+rVV10 against rev-vdW-DF2": {"on_each_member's_sign": {"agree": 7, "disagree": 0}, "on_each_pair's_order": {"agree": 17, "disagree": 0, "too_close_to_tell": 4}, "mean_difference": -0.223, "mean_absolute_difference_as_percent_of_the_mean_size": 10.6, "mean_absolute_difference_in_changes_between_members_as_percent_of_their_mean_size": 10.1}, "optB88-vdW against rev-vdW-DF2": {"on_each_member's_sign": {"agree": 7, "disagree": 0}, "on_each_pair's_order": {"agree": 19, "disagree": 0, "too_close_to_tell": 2}, "mean_difference": -0.111, "mean_absolute_difference_as_percent_of_the_mean_size": 5.3, "mean_absolute_difference_in_changes_between_members_as_percent_of_their_mean_size": 8.2}, "RPBE against rev-vdW-DF2": {"on_each_member's_sign": {"agree": 1, "disagree": 6}, "on_each_pair's_order": {"agree": 15, "disagree": 2, "too_close_to_tell": 4}, "mean_difference": 2.48, "mean_absolute_difference_as_percent_of_the_mean_size": 117.7, "mean_absolute_difference_in_changes_between_members_as_percent_of_their_mean_size": 52.5}}}]}